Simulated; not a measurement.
{"material": "Pd₅B₂ on O-terminated diamond(001)", "family": "contacts to diamond", "design": {"semiconductor": "diamond", "face": "(001)", "contact": "Pd5B2", "termination": "O"}, "name": "Pd₅B₂ on O-terminated diamond(001)", "semiconductor": "diamond", "semiconductor_face": "(001)", "contact": "Pd5B2", "contact_structure": "relaxed from COD 1525620", "contact_space_group": "C2/c", "spin": "none, so any magnetic order is left out", "terminating_element": "O", "segregated_element": null, "method": "Periodic cells of alternating semiconductor and contact, each with two interfaces and its own orientation of the contact, which takes the strain. The learned potential PET-MAD chose each cell's endings and arrangement. Our DFT code then relaxed all but the semiconductor's middle in r²SCAN (PAW, 480 eV). A barrier joins r²SCAN's Fermi level to the bulk's HSE06 band edges through the electrostatic potential in that middle, with spin–orbit coupling in the valence edge. It and the interface energy are means of the cell's two interfaces. The interface energy is against the bulk semiconductor and the strained contact, whose strain energy is the learned potential's, at the chemical potentials given, which are in the middle of any range that is left free, and against the pure element for any added atoms. That with no reservoir has each cell at the potentials that favour it least, of those that the two crystals allow. A relaxation has settled once its forces are under 0.12 eV/Å and the next step promises under 0.03 eV, or once they are under 0.35 eV/Å and two steps have gained under 0.03 eV.", "check_against_measurements": {"summary": "This method failed its comparison with measurements on such contacts. Against published hole barriers of 38 contacts on bare or terminated diamond, it was 0.62 eV off (root mean square), and 0.31 eV too high on average. The difference between two contacts or terminations was 0.66 eV off, which ties with the 0.67 eV of predicting none. Compounds and interface energies are unchecked. That comparison came before terminated faces were made to keep their order, and a rerun of most of those cases was no better. The calculated gap is 5.30 eV, against a measured 5.47 (as quoted by Baumann and Nemanich, Journal of Applied Physics 83, 2072, 1998). So these values are this method's, and aren't known to be a real contact's.", "properties": {}}, "notes": ["with one cell, the barrier is that of the arrangement found, and another search could give a different one", "the interface energy includes the added atoms' binding, against their own gas or crystal, so it can be negative", "every interface is clean and at 0 K; the search lets the outer 3 to 4 Å of each crystal mix, which for a reactive metal can take up most or all of the contact, as that may be only 11 Å thick", "the search is short and can miss the lowest arrangement, and the barriers have no image lowering or band bending", "the k-mesh is shifted to leave out the zone's centre, so states at a band's very edge aren't sampled; a negative barrier means that the Fermi level lies in the band, and its size is rough", "VASP supplied the band edges' small steps from the k-mesh to the true extrema, and the spin–orbit shift", "each face has one terminating atom for each of its outer atoms, and the search favoured arrangements that keep that layer on it under the contact"], "electron_barrier_eV": 2.46, "hole_barrier_eV": 2.84, "hse06_band_gap_eV": 5.3, "interface_energy_J_per_m2": -0.74, "interface_energy_with_no_reservoir_J_per_m2": -0.64, "values_are": "means over the cells", "cells_without_a_result": 0, "barrier_standard_error_eV": 0.52, "barrier_standard_error_is": "from the 0.52 eV by which such a contact's cells usually scatter", "chemical_potentials_against_the_elements_eV": {"C": 0.0, "Pd": -0.19, "B": -0.47}, "cells": [{"contact_face": "(20-1)", "contact_strains_percent": [1.4, -4.6], "area_angstrom2": 38.0, "formula": "C120B11O12Pd30", "electron_barrier_eV": 2.46, "hole_barrier_eV": 2.84, "interface_energy_J_per_m2": -0.74, "rough_electron_barriers_at_the_semiconductors_upper_and_lower_faces_from_the_field_in_its_middle_eV": [2.29, 2.62], "k_mesh": [6, 4, 1], "largest_force_eV_per_angstrom": 0.319, "relaxation_settled": true, "thickest_mixed_layer_angstrom": 0.0, "contact_atoms": 41, "contact_atoms_over_3.6_angstrom_from_the_semiconductors": 38, "structure_from_the_learned_potential": {"lattice_angstrom": [[-5.035, 0.0, 0.0], [-2.518, -7.553, 0.0], [-1.564, -2.744, 35.135]], "species": ["B", "Pd", "Pd", "Pd", "Pd", "B", "Pd", "B", "Pd", "Pd", "Pd", "Pd", "O", "O", "O", "O", "O", "O", "C", "C", "C", "C", "C", "C", "C", "C", "C", "C", "C", "C", "C", "C", "C", "C", "C", "C", "C", "C", "C", "C", "C", "C", "C", "C", "C", "C", "C", "C", "C", "C", "C", "C", "C", "C", "C", "C", "C", "C", "C", "C", "C", "C", "C", "C", "C", "C", "C", "C", "C", "C", "C", "C", "C", "C", "C", "C", "C", "C", "C", "C", "C", "C", "C", "C", "C", "C", "C", "C", "C", "C", "C", "C", "C", "C", "C", "C", "C", "C", "C", "C", "C", "C", "C", "C", "C", "C", "C", "C", "C", "C", "C", "C", "C", "C", "C", "C", "C", "C", "C", "C", "C", "C", "C", "C", "C", "C", "C", "C", "C", "C", "C", "C", "C", "C", "C", "C", "C", "C", "O", "O", "O", "O", "O", "O", "B", "Pd", "Pd", "Pd", "Pd", "Pd", "B", "Pd", "B", "Pd", "Pd", "Pd", "B", "Pd", "Pd", "B", "Pd", "Pd", "Pd", "B", "Pd", "Pd", "B", "Pd", "Pd", "Pd", "B", "Pd", "Pd"], "cartesian_positions_angstrom": [[-2.011, -1.825, -13.199], [-5.097, -5.194, -12.881], [-2.708, -3.839, -12.77], [-5.078, -2.356, -12.69], [-3.315, -7.288, -12.063], [-1.954, -5.721, -11.912], [-2.429, -1.768, -11.107], [-4.077, -3.172, -10.968], [-5.858, -6.737, -10.591], [-5.945, -3.999, -10.519], [-3.423, -5.079, -10.406], [-4.878, -1.488, -10.058], [-2.552, -7.532, -8.298], [-5.064, -7.557, -8.306], [-6.286, -5.077, -7.917], [-3.768, -5.078, -7.92], [-1.257, -2.474, -7.908], [-3.777, -2.477, -7.904], [-5.043, -5.051, -7.09], [-2.515, -5.05, -7.095], [-0.001, -0.001, -7.082], [-2.518, -2.509, -7.082], [-5.042, -7.551, -7.093], [-5.035, -2.519, -7.082], [-5.032, -3.784, -6.237], [-2.515, -3.782, -6.241], [-2.513, -1.261, -6.233], [-5.034, -6.295, -6.231], [-2.512, -6.293, -6.228], [-5.031, -1.265, -6.234], [-1.257, -3.777, -5.345], [-3.773, -3.777, -5.344], [-3.776, -6.297, -5.332], [-3.771, -1.256, -5.334], [-1.257, -1.256, -5.335], [-6.29, -6.297, -5.328], [-3.776, -5.033, -4.448], [-1.26, -2.519, -4.449], [-6.294, -5.032, -4.448], [-3.775, -2.519, -4.447], [-3.776, -7.557, -4.447], [-3.777, -0.003, -4.446], [-5.036, -5.036, -3.561], [-5.036, -2.518, -3.561], [-2.518, -5.036, -3.561], [-2.518, -2.518, -3.561], [-2.518, 0.0, -3.561], [0.0, 0.0, -3.561], [-5.036, -3.777, -2.67], [-5.036, -1.259, -2.67], [-2.518, -3.777, -2.67], [-2.518, -1.259, -2.67], [-5.036, -6.294, -2.67], [-2.518, -6.294, -2.67], [-3.777, -6.294, -1.78], [-3.777, -3.777, -1.78], [-6.294, -6.294, -1.78], [-6.294, -3.777, -1.78], [-1.259, -1.259, -1.78], [-3.777, -1.259, -1.78], [-3.777, -5.036, -0.89], [-3.777, -2.518, -0.89], [-6.294, -5.036, -0.89], [-1.259, -2.518, -0.89], [-1.259, 0.0, -0.89], [-3.777, 0.0, -0.89], [-2.518, -7.553, 0.0], [-2.518, -5.036, 0.0], [-5.036, -7.553, 0.0], [-5.036, -5.036, 0.0], [-5.036, -2.518, 0.0], [-2.518, -2.518, 0.0], [-2.518, -6.294, 0.89], [-2.518, -3.777, 0.89], [-5.036, -6.294, 0.89], [-5.036, -3.777, 0.89], [-5.036, -1.259, 0.89], [-2.518, -1.259, 0.89], [-3.777, -1.259, 1.78], [-6.294, -6.294, 1.78], [-1.259, -1.259, 1.78], [-3.777, -6.294, 1.78], [-3.777, -3.777, 1.78], [-1.259, -3.777, 1.78], [-6.294, -7.553, 2.67], [-6.294, -5.036, 2.67], [-3.777, -7.553, 2.67], [-3.777, -5.036, 2.67], [-3.777, -2.518, 2.67], [-1.259, -2.518, 2.67], [-2.518, -2.518, 3.561], [-5.036, -7.553, 3.561], [-5.036, -2.518, 3.561], [-2.518, -7.553, 3.561], [-2.518, -5.036, 3.561], [-5.036, -5.036, 3.561], [-2.519, -1.256, 4.45], [-2.522, -3.776, 4.449], [-5.033, -1.261, 4.449], [-2.52, -6.295, 4.45], [-5.036, -6.295, 4.45], [-5.033, -3.777, 4.452], [-1.263, -3.776, 5.337], [-3.776, -1.256, 5.339], [-1.258, -1.26, 5.336], [-3.775, -3.774, 5.343], [-6.297, -6.299, 5.339], [-3.777, -6.297, 5.339], [-6.301, -5.038, 6.223], [-1.264, -2.514, 6.227], [-3.774, -5.037, 6.226], [-3.77, -2.512, 6.231], [-3.784, -0.004, 6.23], [-1.256, -0.003, 6.231], [-5.037, -2.503, 7.098], [-5.039, -5.037, 7.093], [-2.522, -0.018, 7.101], [-2.518, -5.038, 7.129], [-2.515, -2.529, 7.138], [-2.518, -7.544, 7.136], [-5.041, -6.33, 7.963], [-5.037, -3.743, 7.957], [-2.52, -1.267, 8.016], [-5.038, -1.253, 8.016], [-2.521, -6.266, 8.045], [-2.519, -3.809, 8.041], [-3.82, -3.782, 8.892], [-3.82, -6.293, 8.898], [-6.259, -6.293, 8.902], [-3.778, -1.266, 8.912], [-6.254, -3.783, 8.894], [-1.261, -1.255, 8.911], [-4.214, -5.038, 9.705], [-5.86, -5.039, 9.713], [-3.782, -2.536, 9.756], [-1.248, -2.533, 9.755], [-3.79, -7.538, 9.764], [-6.296, -7.541, 9.765], [-2.509, -2.597, 10.574], [-2.521, -7.488, 10.589], [-5.027, -2.536, 10.593], [-5.036, -7.526, 10.602], [-3.872, -5.016, 11.059], [-6.172, -5.023, 11.084], [-5.015, -4.892, 11.848], [-2.565, -4.178, 12.933], [-4.138, -0.623, 13.416], [-1.596, -1.715, 13.468], [-4.122, -6.581, 13.592], [-5.053, -4.005, 13.769], [-3.46, -2.561, 13.859], [-6.681, -5.931, 14.962], [-2.998, -7.595, 15.027], [-2.488, -3.385, 15.616], [-4.894, -2.098, 15.675], [-2.508, -0.583, 15.807], [-5.638, -4.079, 16.1], [-4.182, -5.552, 16.171], [-7.471, -7.449, 17.194], [-3.486, -1.479, 17.485], [-6.571, -4.925, 17.815], [-4.174, -3.541, 17.938], [-1.541, -2.155, 18.027], [-3.483, -5.598, 18.234], [-4.939, -7.126, 18.482], [-4.198, -1.392, 19.526], [-5.644, -2.969, 19.805], [-2.567, -6.391, 20.026], [-4.974, -5.029, 20.166], [-2.571, -3.629, 20.27], [-5.655, -7.115, 20.534], [-1.67, -1.114, 20.749], [-4.906, -2.936, 21.862]]}, "structure_relaxed_in_r2scan": {"lattice_angstrom": [[-5.035, 0.0, 0.0], [-2.518, -7.553, 0.0], [-1.671, -2.855, 35.26]], "species": ["B", "Pd", "Pd", "Pd", "Pd", "B", "Pd", "B", "Pd", "Pd", "Pd", "Pd", "O", "O", "O", "O", "O", "O", "C", "C", "C", "C", "C", "C", "C", "C", "C", "C", "C", "C", "C", "C", "C", "C", "C", "C", "C", "C", "C", "C", "C", "C", "C", "C", "C", "C", "C", "C", "C", "C", "C", "C", "C", "C", "C", "C", "C", "C", "C", "C", "C", "C", "C", "C", "C", "C", "C", "C", "C", "C", "C", "C", "C", "C", "C", "C", "C", "C", "C", "C", "C", "C", "C", "C", "C", "C", "C", "C", "C", "C", "C", "C", "C", "C", "C", "C", "C", "C", "C", "C", "C", "C", "C", "C", "C", "C", "C", "C", "C", "C", "C", "C", "C", "C", "C", "C", "C", "C", "C", "C", "C", "C", "C", "C", "C", "C", "C", "C", "C", "C", "C", "C", "C", "C", "C", "C", "C", "C", "O", "O", "O", "O", "O", "O", "B", "Pd", "Pd", "Pd", "Pd", "Pd", "B", "Pd", "B", "Pd", "Pd", "Pd", "B", "Pd", "Pd", "B", "Pd", "Pd", "Pd", "B", "Pd", "Pd", "B", "Pd", "Pd", "Pd", "B", "Pd", "Pd"], "cartesian_positions_angstrom": [[-1.913, -1.704, -13.185], [-4.982, -5.121, -12.906], [-2.596, -3.721, -12.789], [-4.992, -2.29, -12.719], [-3.229, -7.229, -12.099], [-1.844, -5.682, -12.0], [-2.344, -1.675, -11.102], [-3.996, -3.093, -11.004], [-5.782, -6.639, -10.579], [-5.861, -3.92, -10.55], [-3.322, -5.017, -10.474], [-4.795, -1.421, -10.079], [-2.57, -7.538, -8.342], [-5.024, -7.562, -8.353], [-6.293, -5.074, -7.916], [-3.77, -5.074, -7.92], [-1.258, -2.485, -7.919], [-3.783, -2.481, -7.896], [-5.044, -5.046, -7.099], [-2.517, -5.051, -7.095], [0.016, -0.004, -7.108], [-2.509, -2.508, -7.087], [-5.065, -7.556, -7.126], [-5.042, -2.507, -7.084], [-5.035, -3.778, -6.238], [-2.52, -3.78, -6.237], [-2.519, -1.257, -6.242], [-5.038, -6.298, -6.25], [-2.515, -6.302, -6.24], [-5.034, -1.256, -6.236], [-1.26, -3.779, -5.342], [-3.778, -3.781, -5.336], [-3.779, -6.298, -5.347], [-3.776, -1.26, -5.336], [-1.261, -1.26, -5.345], [-6.293, -6.289, -5.341], [-3.778, -5.044, -4.45], [-1.258, -2.516, -4.454], [-6.294, -5.034, -4.448], [-3.777, -2.52, -4.447], [-3.777, -7.556, -4.455], [-3.776, 0.004, -4.451], [-5.036, -5.036, -3.561], [-5.036, -2.518, -3.561], [-2.518, -5.036, -3.561], [-2.518, -2.518, -3.561], [-2.518, 0.0, -3.561], [0.0, 0.0, -3.561], [-5.036, -3.777, -2.67], [-5.036, -1.259, -2.67], [-2.518, -3.777, -2.67], [-2.518, -1.259, -2.67], [-5.036, -6.294, -2.67], [-2.518, -6.294, -2.67], [-3.777, -6.294, -1.78], [-3.777, -3.777, -1.78], [-6.294, -6.294, -1.78], [-6.294, -3.777, -1.78], [-1.259, -1.259, -1.78], [-3.777, -1.259, -1.78], [-3.777, -5.036, -0.89], [-3.777, -2.518, -0.89], [-6.294, -5.036, -0.89], [-1.259, -2.518, -0.89], [-1.259, 0.0, -0.89], [-3.777, 0.0, -0.89], [-2.518, -7.553, 0.0], [-2.518, -5.036, 0.0], [-5.036, -7.553, 0.0], [-5.036, -5.036, 0.0], [-5.036, -2.518, 0.0], [-2.518, -2.518, 0.0], [-2.518, -6.294, 0.89], [-2.518, -3.777, 0.89], [-5.036, -6.294, 0.89], [-5.036, -3.777, 0.89], [-5.036, -1.259, 0.89], [-2.518, -1.259, 0.89], [-3.777, -1.259, 1.78], [-6.294, -6.294, 1.78], [-1.259, -1.259, 1.78], [-3.777, -6.294, 1.78], [-3.777, -3.777, 1.78], [-1.259, -3.777, 1.78], [-6.294, -7.553, 2.67], [-6.294, -5.036, 2.67], [-3.777, -7.553, 2.67], [-3.777, -5.036, 2.67], [-3.777, -2.518, 2.67], [-1.259, -2.518, 2.67], [-2.518, -2.518, 3.561], [-5.036, -7.553, 3.561], [-5.036, -2.518, 3.561], [-2.518, -7.553, 3.561], [-2.518, -5.036, 3.561], [-5.036, -5.036, 3.561], [-2.52, -1.255, 4.451], [-2.518, -3.777, 4.453], [-5.034, -1.263, 4.451], [-2.516, -6.293, 4.452], [-5.037, -6.296, 4.453], [-5.036, -3.775, 4.454], [-1.261, -3.776, 5.34], [-3.777, -1.26, 5.341], [-1.26, -1.256, 5.336], [-3.775, -3.777, 5.341], [-6.297, -6.296, 5.34], [-3.774, -6.294, 5.34], [-6.297, -5.036, 6.229], [-1.264, -2.514, 6.226], [-3.775, -5.035, 6.232], [-3.773, -2.517, 6.229], [-3.781, -0.002, 6.231], [-1.255, -0.001, 6.23], [-5.037, -2.504, 7.102], [-5.037, -5.033, 7.107], [-2.518, -0.014, 7.104], [-2.518, -5.033, 7.135], [-2.518, -2.528, 7.136], [-2.518, -7.541, 7.138], [-5.035, -6.325, 7.967], [-5.035, -3.744, 7.969], [-2.519, -1.265, 8.014], [-5.035, -1.252, 8.013], [-2.52, -6.263, 8.047], [-2.52, -3.805, 8.047], [-3.817, -3.78, 8.903], [-3.817, -6.286, 8.906], [-6.256, -6.284, 8.908], [-3.777, -1.252, 8.913], [-6.256, -3.785, 8.905], [-1.258, -1.256, 8.911], [-4.219, -5.033, 9.73], [-5.846, -5.035, 9.741], [-3.786, -2.527, 9.761], [-1.254, -2.53, 9.76], [-3.781, -7.537, 9.77], [-6.286, -7.534, 9.771], [-2.518, -2.591, 10.566], [-2.512, -7.476, 10.578], [-5.038, -2.537, 10.587], [-5.032, -7.522, 10.598], [-3.875, -5.015, 11.069], [-6.162, -5.027, 11.094], [-5.01, -4.917, 11.91], [-2.591, -4.206, 13.093], [-4.132, -0.631, 13.534], [-1.589, -1.728, 13.55], [-4.173, -6.592, 13.678], [-5.085, -4.066, 13.826], [-3.479, -2.575, 13.962], [-6.732, -5.979, 15.096], [-3.034, -7.609, 15.127], [-2.459, -3.417, 15.71], [-4.883, -2.13, 15.726], [-2.512, -0.618, 15.91], [-5.601, -4.051, 16.273], [-4.225, -5.595, 16.301], [-7.495, -7.509, 17.318], [-3.486, -1.475, 17.61], [-6.591, -4.958, 17.909], [-4.171, -3.549, 18.012], [-1.542, -2.183, 18.139], [-3.522, -5.613, 18.364], [-4.956, -7.161, 18.595], [-4.197, -1.44, 19.655], [-5.647, -2.984, 19.92], [-2.558, -6.431, 20.113], [-4.966, -5.044, 20.247], [-2.57, -3.662, 20.367], [-5.639, -7.122, 20.659], [-1.666, -1.127, 20.864], [-4.921, -2.96, 21.963]]}}], "notes_on_the_results": {"notes": ["the search could add or remove atoms at the chemical potentials given, as if from a reservoir, and the interface energy includes what that gained; had the two crystals been their only source, with pure elements left over, the same cells would give −0.64 J/m², or less if those elements reacted in turn"]}, "run_times": ["structure search with the learned potential PET-MAD (173 atoms): 1,280 s on 16 vCPUs (AMD EPYC).", "r²SCAN relaxation in our DFT code (173 atoms): 351 s on 16 vCPUs (Intel Xeon).", "r²SCAN single point in our DFT code (173 atoms): 483 s on 16 vCPUs (AMD EPYC)."]}